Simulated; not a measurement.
{"formula": "As2Te3O11", "space_group": "P-1", "property": "quasiparticle band gap", "method": {"name": "G₀W₀ from r²SCAN, without phonons or spin–orbit coupling, but for the values that name the coupling", "program": "dft", "known_error": "In our tests on 25 oxides such as SnO₂, CaO and LaAlO₃, G₀W₀ from r²SCAN missed 12 measured band gaps by 0.4 eV on average, either way, and lay 0.3 above 13 edges of absorption."}, "notes": ["For the gap with spin–orbit coupling, each band edge is moved as the coupling moves it in r²SCAN.", "Excitons absorb light below this gap: by some tens of meV in a covalent semiconductor, by up to several tenths of an eV in an oxide, and by 1 to 4 eV where molecular ions or separate groups, such as NO₂⁻ or VO₄³⁻, hold them.", "The DFT code gives the quasiparticle levels, and our own scripts extrapolate them in plane waves and k-points and interpolate them onto a denser mesh of k-points.", "Coordinates of k are in the reciprocal axes of the conventional cell."], "values": {"band_gap_eV": 5.43, "gap_type": "indirect, but nearly direct", "valence_top_at": "near k = (0.34, 0.51, 0.07)", "conduction_bottom_at": "zone-boundary point k = (0.5, 0.5, 0)", "least_direct_gap_eV": 5.45, "least_direct_gap_at": "near k = (0.43, 0.52, 0.15)", "numerical_error_eV": 0.06, "quasiparticle_weight_at_valence_top": 0.78, "quasiparticle_weight_at_conduction_bottom": 0.82, "gap_between_the_same_states_in_r²SCAN_eV": 3.8, "gap_between_the_same_states_with_bare_exchange_eV": 11.7, "band_gap_with_spin_orbit_eV": 5.38, "least_direct_gap_with_spin_orbit_eV": 5.4}, "structure": {"cell": {"a": 6.539, "b": 7.63, "c": 10.301, "alpha": 68.09, "beta": 82.15, "gamma": 77}, "sites": [["As", "2i", 0.1869, 0.096, 0.1122], ["As", "2i", 0.3082, 0.3871, 0.3912], ["Te", "2i", 0.1843, 0.7559, 0.5182], ["Te", "2i", 0.2721, 0.6022, 0.8474], ["Te", "2i", 0.2888, 0.0445, 0.7941], ["O", "2i", 0.0308, 0.9323, 0.1516], ["O", "2i", 0.0543, 0.3113, 0.1167], ["O", "2i", 0.153, 0.2222, 0.4419], ["O", "2i", 0.1684, 0.5978, 0.4031], ["O", "2i", 0.2059, 0.5322, 0.6834], ["O", "2i", 0.2416, 0.8473, 0.6893], ["O", "2i", 0.2996, 0.1491, 0.9454], ["O", "2i", 0.3298, 0.7923, 0.9303], ["O", "2i", 0.3756, 0.9963, 0.2284], ["O", "2i", 0.4086, 0.4332, 0.2249], ["O", "2i", 0.4952, 0.2972, 0.5115]], "relaxed_in": "r²SCAN+rVV10", "starting_structure": "a calculated one from the Materials Project"}, "ground_state": {"method": "r²SCAN+rVV10", "program": "dft", "energy_above_hull_meV_per_atom": 0, "band_gap_eV": 3.77, "band_gap_with_spin_orbit_eV": 3.73, "magnetic_order": "none"}, "notes_on_the_results": {"notes": ["G₀W₀ starts from r²SCAN without rVV10, whose gap on this structure is 3.79 eV.", "At their nearest, the two edges' k-points lie 0.17 Å⁻¹ apart.", "On 16 k-points, with the screening and the empty bands cut off at 100 eV, G₀W₀'s gap is an unconverged 5.21 eV. Extrapolating the mesh, from 6 and 16 points, changes that by 0.00 eV. Extrapolating the basis, by runs with harder PAW files and cutoffs of up to 260 eV on a coarser mesh, and by a remainder that is fitted to higher cutoffs in small cells, changes it by +0.22 eV. An edge lies between the mesh's points, where the correction is interpolated. The numerical error is about ±0.06 eV, mostly from the basis."]}, "run_times": {"this_property": ["G₀W₀@r²SCAN quasiparticle energies with their ground state, 2 runs (32 atoms): 46 s (6 k-points, 1,197 bands, 100 eV screening cutoff) and 77 s (2 k-points, 2,376 bands, 165 eV screening cutoff) on 16 vCPUs (Intel Xeon).", "G₀W₀@r²SCAN quasiparticle energies with their ground state, 2 runs (32 atoms): 47 s (16 k-points, 1,197 bands, 100 eV screening cutoff) and 2.5 min (2 k-points, 4,559 bands, 260 eV screening cutoff) on 60 vCPUs (Intel Xeon).", "G₀W₀@r²SCAN quasiparticle energies with their ground state, 2 runs (32 atoms, 2 k-points): 76 s (1,197 bands, 100 eV screening cutoff) and 2.4 min (1,277 bands, 105 eV screening cutoff) on 4 vCPUs (Intel Xeon).", "r²SCAN+rVV10 single point with band energies, 2 runs (32 atoms, 24 k-points): 10 s (bands at 5 k-points) and 15 s (bands at 6 k-points) on 16 vCPUs (Intel Xeon).", "r²SCAN single point, 2 runs (32 atoms): 9 s (24 k-points) and 22 s (90 k-points) on 16 vCPUs (AMD EPYC).", "r²SCAN single point with band energies, 3 runs (32 atoms, 24 k-points): from 15 s (bands at 37 k-points) to 28 s (bands at 30 k-points) on 16 vCPUs (AMD EPYC), summing to 61 s.", "r²SCAN+SOC single point with band energies (32 atoms, 24 k-points, with a search for the band edges over many further k-points): 68 s on 16 vCPUs (Intel Xeon).", "r²SCAN single point with band energies (32 atoms, 24 k-points, bands at 5 k-points): 16 s on 16 vCPUs (Intel Xeon).", "Together these used 5.0 vCPU-hours."]}}